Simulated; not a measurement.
{"formula": "ScAuSn", "space_group": "F-43m", "property": "point defect", "of": {"defect": "Au on Sc's site"}, "method": {"name": "r²SCAN supercell at one k-point, searched from several starting structures in PBEsol, corrected for its size, and set against HSE06's band edges", "program": "VASP 6.6.1, with our DFT code for the band edges and the permittivity, and pydefect 0.10.1 for the correction", "known_error": "This sort of defect wasn't checked systematically, but donors' levels deeper than 0.1 eV were 0.4 eV from measured ones on average, and anion vacancies' 0.6 eV; formation energies were 0.5 eV off for Schottky and Frenkel pairs, nearly all in halides, and a like calculation of neutral oxygen vacancies was 0.8 eV off."}, "notes": ["Where Au has a partly filled d or f shell, its levels are less sure, since r²SCAN misplaces such a shell.", "Only the nearest neighbours are listed, so longer bonds may be left out.", "The remaining notes are on the crystal's structure and ground state.", "In an intermetallic compound, boride, carbide or silicide of a transition metal, the gap in r²SCAN can be too wide as well as too narrow.", "With spin–orbit coupling a gap in r²SCAN is usually too narrow, so it needn't be nearer the real one than the gap without."], "caution": "Some of these results are doubtful; see the notes after them.", "values": {"host_band_gap_eV": 0.31, "stable_charges": [0, -1, -2], "transition_levels": [{"charges": "0/-1", "above_valence_band_eV": 0.03, "below_conduction_band_eV": 0.28, "kind": "shallow acceptor"}, {"charges": "-1/-2", "above_valence_band_eV": 0.11, "below_conduction_band_eV": 0.2, "kind": "shallow acceptor"}], "formation_energy_with_fermi_level_at_valence_band_top_eV": {"0": 1.34, "-1": 1.36, "-2": 1.48}, "formation_energy_with_fermi_level_in_mid_gap_eV": 1.17, "growth_for_these_energies": {"favours_the_defect": "most", "chemical_potentials_from_elements_at_0_K_eV": {"Au": -0.16, "Sc": -2.29}, "in_equilibrium_with": ["solid ScAu₂ from the Materials Project", "solid AuSn from the Materials Project"]}, "opposite_growth": {"chemical_potentials_from_elements_at_0_K_eV": {"Au": -1.01, "Sc": -0.7}, "in_equilibrium_with": ["solid ScAu from the Materials Project", "solid Sc₅Sn₃ from the Materials Project"], "adds_to_formation_energy_eV": 2.45}}, "structure": {"cell": {"a": 6.464}, "sites": [["Sc", "4a", 0, 0, 0], ["Au", "4c", 0.25, 0.25, 0.25], ["Sn", "4b", 0.5, 0.5, 0.5]], "relaxed_in": "r²SCAN", "starting_structure": "a measured one from the Crystallography Open Database"}, "ground_state": {"method": "r²SCAN", "program": "our DFT code", "energy_above_hull_meV_per_atom": 0, "magnetic_order": "none"}, "notes_on_the_results": {"notes": ["Charges from +2 to −4 were calculated, in a supercell of 48 atoms whose images lie 11.2 Å apart. There, at one mean-value k-point, away from Γ, VASP relaxed 26 defect structures with PBEsol, and then, with r²SCAN, the best at each charge that the defect held. A relaxation stops, often at its first step in the second functional, once it is predicted to gain under 4 meV more in the first or 8 meV in the second, and that gain is counted. One that runs out of steps may have up to 50 meV left. The size correction (after Kumagai and Oba) uses a static permittivity of 19.9.", "Aligned by the mean electrostatic potential, HSE06's valence-band top lies 0.01 eV below r²SCAN's, and its conduction-band bottom 0.07 eV above r²SCAN's, whose gap is 0.23 eV with the supercell's settings. These values leave out spin–orbit coupling, which narrows the ground state's gap by 0.14 eV. Unless it is said below, a deep level stays put while those edges move, so its depth changes by that edge's shift.", "The level (0/−1) is shallow: no deeper state of its hole was found by a search that began in PBEsol, and a hydrogen-like model with a calculated band mass of 0.82 free-electron masses binds it by roughly 0.028 eV. The level (−1/−2) is shallow: no deeper state of its hole was found by a search that began in PBEsol, and a hydrogen-like model with a calculated band mass of 0.82 free-electron masses binds it by roughly 0.11 eV.", "At a charge of −2, it has 3 Sn at 2.74 Å and 3 Au at 2.83 Å, where Sc had 4 Au at 2.80 Å and 6 Sn at 3.23 Å (of which 1 Au is now 4.47 Å away and 3 Sn are now 4.28 Å away), and lies 1.6 Å off the site.", "With the Fermi level at the valence-band top, the formation energy is 2.10 eV at a charge of +2 and 1.72 eV at +1. By these runs those charges are never stable, and in a larger cell the defect may not keep them."]}, "run_times": {"this_property": ["Our DFT code, r²SCAN single point (3 atoms, 5×5×5 k-mesh): 7 s on 4 vCPUs (AMD EPYC).", "Our DFT code, HSE06 single point with band energies (3 atoms, 6×6×6 k-mesh, bands at 1 k-point): 11 s on 16 vCPUs (AMD EPYC).", "Our DFT code, r²SCAN single point with band energies (3 atoms, 7×7×7 k-mesh, bands at 4 k-points): 8 s on 4 vCPUs (AMD EPYC).", "Our DFT code, r²SCAN DFPT Γ-point phonons, permittivity and Born charges with their ground state (3 atoms, 7×7×7 k-mesh, further k-points of its own for the field's response): 19 s on 4 vCPUs (AMD EPYC).", "pydefect, finite-size charge corrections, 27 runs: 2 to 3 s each on 4 vCPUs (AMD EPYC), summing to 64 s.", "Its runs, timed or not, include those on the perfect crystal, and any on an element, but not those behind its hull of competing phases."]}}